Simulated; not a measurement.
{"material": "IrSi on AlAs(001)", "family": "semiconductors under one contact", "design": {"semiconductor": "AlAs", "face": "(001)", "contact": "IrSi"}, "name": "IrSi on AlAs(001)", "semiconductor": "AlAs", "semiconductor_face": "(001)", "contact": "IrSi", "contact_structure": "MnP type", "contact_space_group": "Pnma", "spin": "none, so any magnetic order is left out", "terminating_element": null, "segregated_element": null, "method": "Periodic cells of alternating semiconductor and contact, each with two interfaces and its own orientation of the contact, which takes the strain. The learned potential PET-MAD chose each cell's endings and arrangement. Our DFT code then relaxed all but the semiconductor's middle in r²SCAN (PAW, 480 eV). A barrier joins r²SCAN's Fermi level to the bulk's HSE06 band edges through the electrostatic potential in that middle, with spin–orbit coupling in the valence edge. It and the interface energy are means of the cell's two interfaces. The interface energy is against the bulk semiconductor and the strained contact, whose strain energy is the learned potential's, at the chemical potentials given, which are in the middle of any range that is left free, and against the pure element for any added atoms. That with no reservoir has each cell at the potentials that favour it least, of those that the two crystals allow. A relaxation has settled once its forces are under 0.12 eV/Å and the next step promises under 0.03 eV, or once they are under 0.35 eV/Å and two steps have gained under 0.03 eV.", "check_against_measurements": {"summary": "The calculated electron barriers were compared with 84 published values, for cleanly laid metals and a few silicides on 16 semiconductors, and their difference between two semiconductors under one contact was 0.42 eV off (root mean square), or 0.38 eV without two partly finished cases. Diamond, SiC, GaN and ZnO were then set aside, as their barriers had been 0.6 to 1.2 eV off in separate checks of changing the contact, and on the other eleven it was 0.30 eV off, against 0.58 eV for predicting none, with barriers that were 0.16 eV too low on average, and nearly 0.4 eV on ZnS, ZnTe and CdTe. The difference between two contacts on one III–V crystal was worse than predicting none, and so was that between two nitrides or other such compounds on Si or Ge. On Ge, counting a later comparison, six of the seven contacts that were calculated under 0.35 eV measure 0.49 to 0.60. The ordered alloys, InAs, GaSb, AlSb, AlP, BP, BAs, BeTe, CdSe, the polar faces of CdS, compound contacts on any of these but Si and Ge, hole barriers, interface energies and the effect of changing the face are unchecked.", "properties": {"electron barrier": {"bar": "missed, with an error in a change of 0.42 eV, against a bar of 0.40 and 1.50 for predicting no change, once two partly finished cases are counted", "least_change_taken_as_resolved": "0.45 eV"}}, "failed": {"a barrier's change between two contacts on one III–V crystal": "an error in a change of 0.22 eV, against a bar of 0.40 and 0.17 for predicting no change", "a barrier's change between two nitrides or other such compounds on Si or Ge": "an error in a change of 0.36 eV, against a bar of 0.40 and 0.26 for predicting no change"}}, "notes": ["arsenic's chemical potential is against its layers as r²SCAN relaxed them, which lie much further apart than in grey arsenic", "every interface is clean and at 0 K; the search lets the outer 3 to 4 Å of each crystal mix, which for a reactive metal can take up most or all of the contact, as that may be only 11 Å thick", "the search is short and can miss the lowest arrangement, and the barriers have no image lowering or band bending", "the k-mesh is shifted to leave out the zone's centre, so states at a band's very edge aren't sampled; a negative barrier means that the Fermi level lies in the band, and its size is rough", "VASP supplied the band edges' small steps from the k-mesh to the true extrema, and the spin–orbit shift"], "caution": "Some of these results are doubtful; see the notes after them.", "electron_barrier_eV": 1.01, "hole_barrier_eV": 0.98, "hse06_band_gap_eV": 1.99, "interface_energy_J_per_m2": 1.37, "interface_energy_with_no_reservoir_J_per_m2": 1.91, "values_are": "means over the cells", "cells_without_a_result": 0, "barrier_standard_error_eV": 0.09, "barrier_standard_error_is": "from the difference between a cell's two interfaces", "chemical_potentials_against_the_elements_eV": {"Al": -0.63, "As": -0.63, "Ir": -0.73, "Si": -0.73}, "cells": [{"contact_face": "(110)", "contact_strains_percent": [1.3, -1.2], "area_angstrom2": 80.6, "formula": "Al38As38Ir40Si36", "electron_barrier_eV": 1.07, "hole_barrier_eV": 0.92, "interface_energy_J_per_m2": 1.31, "rough_electron_barriers_at_the_semiconductors_upper_and_lower_faces_from_the_field_in_its_middle_eV": [1.23, 0.91], "k_mesh": [4, 4, 1], "largest_force_eV_per_angstrom": 0.074, "relaxation_settled": true, "thickest_mixed_layer_angstrom": 0.0, "contact_atoms": 76, "contact_atoms_over_3.6_angstrom_from_the_semiconductors": 44, "structure_from_the_learned_potential": {"lattice_angstrom": [[4.014, 8.028, 0.0], [-8.028, 4.014, 0.0], [-0.838, 3.972, 34.824]], "species": ["Ir", "Ir", "Ir", "Ir", "Si", "Si", "Si", "Si", "Ir", "Ir", "Ir", "Ir", "Si", "Si", "Si", "Si", "Ir", "Ir", "Ir", "Ir", "Al", "Al", "Al", "As", "As", "As", "As", "As", "Al", "Al", "Al", "Al", "Al", "As", "As", "As", "As", "As", "Al", "Al", "Al", "Al", "Al", "As", "As", "As", "As", "As", "Al", "Al", "Al", "Al", "Al", "As", "As", "As", "As", "As", "Al", "Al", "Al", "Al", "Al", "As", "As", "As", "As", "As", "Al", "Al", "Al", "Al", "Al", "As", "As", "As", "As", "As", "Al", "Al", "Al", "Al", "Al", "As", "As", "As", "As", "As", "Al", "Al", "Al", "Al", "Al", "As", "As", "As", "Ir", "Ir", "Ir", "Ir", "Si", "Si", "Si", "Si", "Ir", "Ir", "Ir", "Ir", "Si", "Si", "Si", "Si", "Ir", "Ir", "Ir", "Ir", "Si", "Si", "Si", "Si", "Ir", "Ir", "Ir", "Ir", "Si", "Si", "Si", "Si", "Ir", "Ir", "Ir", "Ir", "Si", "Si", "Si", "Si", "Ir", "Ir", "Ir", "Ir", "Si", "Si", "Si", "Si", "Ir", "Ir", "Ir", "Ir", "Si", "Si", "Si", "Si"], "cartesian_positions_angstrom": [[-1.564, 9.572, -13.246], [-3.566, 5.591, -13.229], [0.442, 3.492, -13.141], [2.471, 7.517, -13.073], [-1.752, 7.125, -12.74], [0.349, 1.075, -12.514], [-1.593, 4.441, -12.297], [-3.639, 10.523, -12.193], [0.196, 6.01, -11.893], [-3.848, 8.104, -11.923], [-1.775, 2.001, -11.865], [-5.727, 3.948, -11.816], [1.81, 4.135, -11.326], [-4.146, 2.189, -11.29], [1.236, 7.974, -10.91], [-4.462, 6.049, -10.897], [-1.21, 8.287, -10.732], [-3.117, 4.211, -10.601], [2.732, 6.039, -10.342], [-6.756, 6.068, -10.298], [-1.422, 5.881, -9.937], [-2.738, 10.093, -9.842], [-1.112, 1.898, -9.5], [1.987, 4.059, -8.715], [-6.168, 4.183, -8.617], [2.111, 7.767, -8.51], [-1.883, 7.837, -8.387], [-2.051, 3.878, -8.371], [-4.036, 7.968, -7.209], [0.071, 4.121, -7.142], [-4.158, 4.046, -7.133], [0.098, 7.994, -7.049], [-7.981, 4.011, -7.018], [-0.001, 10.052, -5.707], [-4.026, 6.027, -5.695], [-4.016, 9.974, -5.704], [-0.003, 2.07, -5.703], [0.015, 6.025, -5.628], [2.007, 6.021, -4.257], [-2.007, 2.007, -4.257], [-2.007, 6.021, -4.257], [-2.007, 10.034, -4.257], [-6.021, 6.021, -4.257], [2.007, 8.028, -2.838], [-2.007, 4.014, -2.838], [-2.007, 8.028, -2.838], [-6.021, 4.014, -2.838], [2.007, 4.014, -2.838], [-4.014, 8.028, -1.419], [4.014, 8.028, -1.419], [0.0, 4.014, -1.419], [0.0, 8.028, -1.419], [-4.014, 4.014, -1.419], [-4.014, 10.034, 0.0], [0.0, 2.007, 0.0], [0.0, 6.021, 0.0], [-4.014, 2.007, 0.0], [-4.014, 6.021, 0.0], [-2.007, 6.021, 1.419], [-2.007, 10.034, 1.419], [-6.021, 6.021, 1.419], [2.007, 6.021, 1.419], [-2.007, 2.007, 1.419], [-2.007, 8.028, 2.838], [-6.021, 4.014, 2.838], [2.007, 4.014, 2.838], [2.007, 8.028, 2.838], [-2.007, 4.014, 2.838], [0.0, 4.014, 4.257], [0.0, 8.028, 4.257], [-4.014, 4.014, 4.257], [-4.014, 8.028, 4.257], [0.0, 0.0, 4.257], [0.012, 5.995, 5.7], [-4.067, 2.01, 5.663], [-4.006, 6.02, 5.674], [-4.015, 10.052, 5.69], [0.052, 2.008, 5.683], [-2.017, 1.994, 6.984], [-2.009, 6.014, 7.106], [2.023, 5.995, 7.127], [-5.971, 6.019, 7.146], [-2.035, 10.089, 7.15], [1.874, 8.061, 8.432], [-2.07, 3.934, 8.442], [-2.09, 8.042, 8.478], [-5.817, 8.008, 8.626], [-5.962, 4.071, 8.651], [0.035, 4.064, 9.7], [3.88, 8.072, 9.771], [-0.134, 8.387, 9.924], [-3.865, 3.897, 10.216], [-3.849, 7.628, 10.29], [-0.657, 6.071, 10.927], [-0.411, 2.157, 11.313], [-2.979, 9.919, 11.319], [-2.932, 5.898, 11.82], [1.381, 3.806, 11.887], [-0.46, 9.957, 11.89], [3.531, 7.788, 12.162], [-5.261, 6.01, 12.388], [1.005, 8.091, 12.378], [2.384, 5.855, 12.749], [-3.525, 3.866, 12.795], [-3.952, 8.165, 13.061], [0.047, 5.975, 13.297], [-1.863, 1.978, 13.297], [-5.895, 3.946, 13.44], [-0.008, 3.549, 13.763], [-2.072, 9.558, 13.74], [-2.1, 6.934, 14.012], [0.06, 0.912, 14.252], [-0.143, 8.482, 14.581], [-2.127, 4.455, 14.626], [-4.175, 10.45, 14.693], [-6.116, 6.43, 14.746], [-4.503, 4.564, 15.21], [1.449, 6.576, 15.193], [-5.01, 8.395, 15.515], [-2.981, 2.395, 15.552], [-3.395, 6.535, 16.018], [2.605, 8.523, 16.087], [-1.387, 10.526, 16.064], [0.582, 4.521, 16.055], [-1.544, 8.048, 16.508], [0.458, 2.043, 16.632], [-3.485, 11.404, 16.952], [-1.506, 5.406, 16.944], [-3.651, 8.943, 17.412], [-1.628, 2.918, 17.494], [-5.639, 4.924, 17.506], [0.366, 6.95, 17.446], [-4.021, 3.056, 17.955], [1.954, 5.048, 17.974], [-4.498, 6.896, 18.346], [1.503, 8.894, 18.348], [-2.884, 5.007, 18.855], [3.119, 6.993, 18.868], [-0.904, 9.035, 18.784], [1.11, 2.995, 18.905], [-1.028, 6.546, 19.36], [-7.098, 4.55, 19.377], [-2.959, 9.898, 19.695], [-0.999, 3.902, 19.821], [-3.116, 7.442, 20.232], [-1.166, 1.431, 20.242], [-5.121, 3.428, 20.201], [0.865, 5.422, 20.275], [0.444, 9.55, 20.742], [-5.549, 7.6, 20.794], [-4.004, 5.384, 21.102], [1.981, 7.394, 21.107]]}, "structure_relaxed_in_r2scan": {"lattice_angstrom": [[4.014, 8.028, 0.0], [-8.028, 4.014, 0.0], [-0.853, 4.123, 34.797]], "species": ["Ir", "Ir", "Ir", "Ir", "Si", "Si", "Si", "Si", "Ir", "Ir", "Ir", "Ir", "Si", "Si", "Si", "Si", "Ir", "Ir", "Ir", "Ir", "Al", "Al", "Al", "As", "As", "As", "As", "As", "Al", "Al", "Al", "Al", "Al", "As", "As", "As", "As", "As", "Al", "Al", "Al", "Al", "Al", "As", "As", "As", "As", "As", "Al", "Al", "Al", "Al", "Al", "As", "As", "As", "As", "As", "Al", "Al", "Al", "Al", "Al", "As", "As", "As", "As", "As", "Al", "Al", "Al", "Al", "Al", "As", "As", "As", "As", "As", "Al", "Al", "Al", "Al", "Al", "As", "As", "As", "As", "As", "Al", "Al", "Al", "Al", "Al", "As", "As", "As", "Ir", "Ir", "Ir", "Ir", "Si", "Si", "Si", "Si", "Ir", "Ir", "Ir", "Ir", "Si", "Si", "Si", "Si", "Ir", "Ir", "Ir", "Ir", "Si", "Si", "Si", "Si", "Ir", "Ir", "Ir", "Ir", "Si", "Si", "Si", "Si", "Ir", "Ir", "Ir", "Ir", "Si", "Si", "Si", "Si", "Ir", "Ir", "Ir", "Ir", "Si", "Si", "Si", "Si", "Ir", "Ir", "Ir", "Ir", "Si", "Si", "Si", "Si"], "cartesian_positions_angstrom": [[-1.576, 9.467, -13.29], [-3.546, 5.503, -13.221], [0.448, 3.395, -13.092], [2.455, 7.441, -13.066], [-1.761, 7.037, -12.75], [0.287, 0.991, -12.516], [-1.59, 4.389, -12.263], [-3.615, 10.445, -12.213], [0.204, 5.949, -11.857], [-3.86, 8.04, -11.906], [-1.821, 1.949, -11.868], [-5.705, 3.908, -11.932], [1.809, 4.117, -11.281], [-4.187, 2.17, -11.33], [1.213, 7.944, -10.892], [-4.486, 5.997, -10.883], [-1.224, 8.253, -10.741], [-3.142, 4.171, -10.573], [2.763, 6.048, -10.381], [-6.812, 5.999, -10.411], [-1.397, 5.838, -9.904], [-2.723, 10.089, -9.836], [-1.174, 1.973, -9.509], [2.002, 4.064, -8.705], [-6.186, 4.173, -8.62], [2.126, 7.82, -8.518], [-1.864, 7.839, -8.394], [-2.064, 3.937, -8.328], [-4.035, 7.992, -7.221], [0.101, 4.128, -7.132], [-4.193, 4.077, -7.12], [0.125, 8.016, -7.052], [-7.978, 4.029, -7.01], [-0.005, 10.068, -5.707], [-4.027, 6.052, -5.689], [-4.014, 9.984, -5.702], [-0.004, 2.084, -5.691], [0.017, 6.041, -5.627], [2.007, 6.021, -4.257], [-2.007, 2.007, -4.257], [-2.007, 6.021, -4.257], [-2.007, 10.034, -4.257], [-6.021, 6.021, -4.257], [2.007, 8.028, -2.838], [-2.007, 4.014, -2.838], [-2.007, 8.028, -2.838], [-6.021, 4.014, -2.838], [2.007, 4.014, -2.838], [-4.014, 8.028, -1.419], [4.014, 8.028, -1.419], [0.0, 4.014, -1.419], [0.0, 8.028, -1.419], [-4.014, 4.014, -1.419], [-4.014, 10.034, 0.0], [0.0, 2.007, 0.0], [0.0, 6.021, 0.0], [-4.014, 2.007, 0.0], [-4.014, 6.021, 0.0], [-2.007, 6.021, 1.419], [-2.007, 10.034, 1.419], [-6.021, 6.021, 1.419], [2.007, 6.021, 1.419], [-2.007, 2.007, 1.419], [-2.007, 8.028, 2.838], [-6.021, 4.014, 2.838], [2.007, 4.014, 2.838], [2.007, 8.028, 2.838], [-2.007, 4.014, 2.838], [0.0, 4.014, 4.257], [0.0, 8.028, 4.257], [-4.014, 4.014, 4.257], [-4.014, 8.028, 4.257], [0.0, 0.0, 4.257], [0.015, 5.997, 5.687], [-4.058, 2.011, 5.666], [-3.998, 6.014, 5.669], [-4.003, 10.054, 5.675], [0.054, 2.003, 5.675], [-2.005, 1.992, 6.996], [-1.998, 6.002, 7.103], [2.034, 5.986, 7.1], [-5.968, 6.001, 7.137], [-2.031, 10.082, 7.149], [1.887, 8.04, 8.429], [-2.044, 3.935, 8.459], [-2.074, 8.033, 8.484], [-5.79, 7.999, 8.578], [-5.952, 4.052, 8.661], [0.097, 4.033, 9.695], [3.879, 8.09, 9.787], [-0.103, 8.358, 9.92], [-3.871, 3.896, 10.21], [-3.849, 7.642, 10.262], [-0.659, 6.033, 10.936], [-0.448, 2.148, 11.298], [-2.973, 9.941, 11.306], [-2.944, 5.893, 11.789], [1.341, 3.775, 11.94], [-0.452, 9.921, 11.902], [3.521, 7.774, 12.189], [-5.249, 5.993, 12.335], [1.025, 8.054, 12.356], [2.353, 5.824, 12.719], [-3.543, 3.86, 12.795], [-3.965, 8.177, 13.025], [0.031, 5.974, 13.317], [-1.888, 1.97, 13.312], [-5.912, 3.954, 13.395], [-0.063, 3.546, 13.789], [-2.083, 9.556, 13.755], [-2.112, 6.948, 14.029], [0.066, 0.926, 14.251], [-0.141, 8.494, 14.581], [-2.152, 4.468, 14.626], [-4.18, 10.459, 14.691], [-6.121, 6.447, 14.724], [-4.525, 4.558, 15.187], [1.44, 6.578, 15.181], [-5.034, 8.408, 15.504], [-2.985, 2.417, 15.567], [-3.413, 6.544, 16.012], [2.584, 8.545, 16.071], [-1.391, 10.523, 16.077], [0.558, 4.533, 16.058], [-1.554, 8.044, 16.495], [0.464, 2.064, 16.615], [-3.495, 11.432, 16.94], [-1.538, 5.416, 16.961], [-3.658, 8.983, 17.377], [-1.613, 2.928, 17.524], [-5.627, 4.935, 17.493], [0.354, 6.956, 17.456], [-4.016, 3.07, 17.945], [1.956, 5.046, 17.953], [-4.472, 6.921, 18.321], [1.484, 8.91, 18.342], [-2.893, 5.0, 18.916], [3.084, 7.023, 18.86], [-0.921, 9.05, 18.786], [1.11, 3.001, 18.91], [-1.035, 6.557, 19.362], [-7.127, 4.562, 19.334], [-2.976, 9.934, 19.677], [-0.976, 3.932, 19.813], [-3.104, 7.484, 20.24], [-1.176, 1.478, 20.232], [-5.138, 3.458, 20.167], [0.874, 5.45, 20.296], [0.435, 9.597, 20.733], [-5.497, 7.64, 20.722], [-4.035, 5.423, 21.082], [1.967, 7.447, 21.108]]}}, {"contact_face": "(001)", "contact_strains_percent": [4.7, 2.4], "area_angstrom2": 96.7, "formula": "Al50As42Ir40Si35", "electron_barrier_eV": 0.95, "hole_barrier_eV": 1.04, "interface_energy_J_per_m2": 1.28, "rough_electron_barriers_at_the_semiconductors_upper_and_lower_faces_from_the_field_in_its_middle_eV": [0.79, 1.12], "k_mesh": [6, 2, 1], "largest_force_eV_per_angstrom": 0.091, "relaxation_settled": true, "thickest_mixed_layer_angstrom": 0.2, "contact_atoms": 75, "contact_atoms_over_3.6_angstrom_from_the_semiconductors": 38, "structure_from_the_learned_potential": {"lattice_angstrom": [[4.014, 4.014, 0.0], [-12.041, 12.041, 0.0], [-0.623, 0.424, 32.702]], "species": ["Si", "Si", "Si", "Si", "Si", "Si", "Si", "Si", "Si", "Si", "Ir", "Ir", "Ir", "Ir", "Ir", "Ir", "Ir", "Ir", "Ir", "Ir", "Si", "Al", "Al", "Si", "Al", "Al", "Al", "Al", "As", "As", "As", "As", "As", "As", "Al", "Al", "Al", "Al", "Al", "Al", "As", "As", "As", "As", "As", "As", "Al", "Al", "Al", "Al", "Al", "Al", "As", "As", "As", "As", "As", "As", "Al", "Al", "Al", "Al", "Al", "Al", "As", "As", "As", "As", "As", "As", "Al", "Al", "Al", "Al", "Al", "Al", "As", "As", "As", "As", "As", "As", "Al", "Al", "Al", "Al", "Al", "Al", "As", "As", "As", "As", "As", "As", "Al", "Al", "Al", "Al", "Al", "Al", "As", "As", "As", "As", "As", "As", "Al", "Al", "Al", "Al", "Al", "Al", "Al", "Al", "Si", "Si", "Ir", "Ir", "Ir", "Ir", "Ir", "Ir", "Ir", "Ir", "Si", "Ir", "Ir", "Si", "Si", "Si", "Si", "Si", "Si", "Si", "Si", "Si", "Si", "Ir", "Ir", "Ir", "Ir", "Ir", "Ir", "Ir", "Ir", "Ir", "Ir", "Si", "Si", "Si", "Si", "Si", "Si", "Si", "Si", "Si", "Si", "Ir", "Ir", "Ir", "Ir", "Ir", "Ir", "Ir", "Ir", "Ir", "Ir"], "cartesian_positions_angstrom": [[-7.706, 11.681, -13.816], [-2.934, 6.585, -13.731], [-0.504, 4.211, -13.518], [1.764, 1.906, -13.47], [-5.388, 8.996, -13.355], [-5.613, 6.378, -12.777], [-3.142, 3.876, -12.752], [-0.957, 1.503, -12.672], [-10.358, 11.285, -12.587], [-8.194, 8.215, -12.236], [-6.52, 12.901, -12.045], [-1.617, 7.851, -12.121], [-8.779, 15.015, -11.928], [0.583, 5.65, -11.796], [-8.147, 10.486, -11.817], [-3.718, 9.99, -11.75], [-3.732, 5.798, -11.512], [0.95, 1.236, -11.351], [-1.198, 3.509, -11.318], [-5.87, 8.221, -11.116], [1.306, 3.562, -10.777], [-8.692, 12.726, -10.792], [-5.917, 10.76, -10.582], [-3.458, 7.945, -10.586], [-1.407, 6.044, -10.307], [-5.811, 5.902, -9.973], [-9.759, 9.942, -9.898], [1.776, 6.012, -9.669], [-10.036, 12.095, -8.706], [-6.049, 7.941, -8.522], [-1.943, 4.185, -8.59], [1.965, 3.968, -8.447], [-2.074, 7.889, -8.481], [-5.945, 11.988, -8.436], [-11.982, 12.04, -7.167], [-8.036, 12.044, -7.159], [-4.1, 8.022, -7.072], [-3.975, 4.064, -7.147], [-7.99, 8.001, -7.064], [-0.025, 4.018, -7.047], [-8.03, 10.048, -5.688], [-8.018, 14.053, -5.715], [-4.021, 6.014, -5.67], [-4.003, 10.016, -5.646], [-0.01, 1.983, -5.689], [-0.003, 6.064, -5.697], [-6.021, 6.021, -4.257], [-6.021, 10.034, -4.257], [-2.007, 2.007, -4.257], [-2.007, 6.021, -4.257], [-10.034, 10.034, -4.257], [2.007, 2.007, -4.257], [-6.021, 8.028, -2.838], [-6.021, 12.041, -2.838], [-2.007, 4.014, -2.838], [-2.007, 8.028, -2.838], [-10.034, 12.041, -2.838], [2.007, 4.014, -2.838], [-4.014, 4.014, -1.419], [-4.014, 8.028, -1.419], [0.0, 0.0, -1.419], [0.0, 4.014, -1.419], [-8.028, 8.028, -1.419], [-8.028, 12.041, -1.419], [-4.014, 6.021, 0.0], [-4.014, 10.034, 0.0], [0.0, 2.007, 0.0], [0.0, 6.021, 0.0], [-8.028, 10.034, 0.0], [-8.028, 14.048, 0.0], [-2.007, 2.007, 1.419], [-2.007, 6.021, 1.419], [-10.034, 10.034, 1.419], [2.007, 2.007, 1.419], [-6.021, 6.021, 1.419], [-6.021, 10.034, 1.419], [-2.007, 4.014, 2.838], [-2.007, 8.028, 2.838], [-10.034, 12.041, 2.838], [2.007, 4.014, 2.838], [-6.021, 8.028, 2.838], [-6.021, 12.041, 2.838], [0.0, 0.0, 4.257], [0.0, 4.014, 4.257], [-8.028, 8.028, 4.257], [-8.028, 12.041, 4.257], [-4.014, 4.014, 4.257], [-4.014, 8.028, 4.257], [0.067, 1.988, 5.693], [0.042, 6.004, 5.678], [-8.015, 10.036, 5.718], [-8.006, 14.051, 5.698], [-4.074, 6.027, 5.662], [-4.087, 10.057, 5.711], [-2.026, 6.029, 6.984], [-6.087, 6.092, 7.091], [-6.012, 14.028, 7.108], [-1.936, 2.001, 7.073], [2.059, 2.021, 7.134], [-6.06, 9.946, 7.21], [-2.157, 8.044, 8.349], [-1.976, 4.034, 8.387], [-5.934, 12.026, 8.599], [-9.922, 12.041, 8.621], [2.016, 4.032, 8.644], [-6.036, 7.934, 8.774], [-0.11, 8.09, 9.6], [-0.165, 4.367, 10.105], [1.708, 1.998, 10.212], [-8.0, 11.9, 10.231], [-3.949, 11.74, 10.525], [-5.873, 9.76, 10.561], [-3.213, 7.446, 10.512], [-6.118, 13.719, 10.539], [3.187, 4.028, 10.941], [-2.536, 2.902, 11.378], [-0.8, 6.605, 11.558], [-0.348, 2.223, 11.578], [-8.062, 9.947, 11.771], [-5.512, 7.354, 11.763], [-8.235, 13.947, 11.84], [-10.38, 12.026, 11.744], [-3.345, 5.147, 11.799], [-3.809, 9.678, 12.061], [-1.649, 8.773, 12.142], [-6.01, 11.843, 12.334], [1.24, 4.665, 12.295], [-1.152, 4.55, 12.932], [-6.102, 9.362, 13.11], [1.494, 2.114, 13.049], [-8.366, 11.83, 13.209], [-3.723, 7.018, 13.244], [-8.776, 9.133, 13.998], [-6.415, 6.761, 13.962], [-11.045, 11.489, 13.971], [-1.466, 1.808, 13.924], [-3.82, 4.475, 14.144], [2.614, 3.41, 14.654], [-0.008, 5.99, 14.622], [-2.291, 8.34, 14.536], [-4.846, 10.704, 14.772], [-7.183, 13.117, 14.846], [0.528, 1.488, 15.212], [-1.801, 3.789, 15.158], [-4.416, 6.433, 15.45], [-6.803, 8.68, 15.315], [-9.16, 11.071, 15.399], [0.6, 4.003, 15.981], [-1.839, 6.408, 16.057], [-4.251, 8.847, 16.104], [-6.712, 11.158, 16.229], [-9.05, 13.655, 16.187], [3.214, 4.32, 16.898], [0.873, 6.619, 16.829], [-1.576, 9.038, 17.05], [-4.037, 11.456, 16.965], [-6.391, 13.827, 17.155], [-0.697, 2.751, 17.738], [-2.971, 5.043, 17.726], [-5.579, 7.62, 17.825], [-7.912, 9.93, 17.99], [-10.418, 12.53, 17.841], [1.282, 4.767, 18.29], [-0.972, 7.053, 18.227], [-3.543, 9.565, 18.258], [-5.839, 11.831, 18.443], [-8.346, 14.536, 18.297]]}, "structure_relaxed_in_r2scan": {"lattice_angstrom": [[4.014, 4.014, 0.0], [-12.041, 12.041, 0.0], [-0.594, 0.356, 32.647]], "species": ["Si", "Si", "Si", "Si", "Si", "Si", "Si", "Si", "Si", "Si", "Ir", "Ir", "Ir", "Ir", "Ir", "Ir", "Ir", "Ir", "Ir", "Ir", "Si", "Al", "Al", "Si", "Al", "Al", "Al", "Al", "As", "As", "As", "As", "As", "As", "Al", "Al", "Al", "Al", "Al", "Al", "As", "As", "As", "As", "As", "As", "Al", "Al", "Al", "Al", "Al", "Al", "As", "As", "As", "As", "As", "As", "Al", "Al", "Al", "Al", "Al", "Al", "As", "As", "As", "As", "As", "As", "Al", "Al", "Al", "Al", "Al", "Al", "As", "As", "As", "As", "As", "As", "Al", "Al", "Al", "Al", "Al", "Al", "As", "As", "As", "As", "As", "As", "Al", "Al", "Al", "Al", "Al", "Al", "As", "As", "As", "As", "As", "As", "Al", "Al", "Al", "Al", "Al", "Al", "Al", "Al", "Si", "Si", "Ir", "Ir", "Ir", "Ir", "Ir", "Ir", "Ir", "Ir", "Si", "Ir", "Ir", "Si", "Si", "Si", "Si", "Si", "Si", "Si", "Si", "Si", "Si", "Ir", "Ir", "Ir", "Ir", "Ir", "Ir", "Ir", "Ir", "Ir", "Ir", "Si", "Si", "Si", "Si", "Si", "Si", "Si", "Si", "Si", "Si", "Ir", "Ir", "Ir", "Ir", "Ir", "Ir", "Ir", "Ir", "Ir", "Ir"], "cartesian_positions_angstrom": [[-7.747, 11.711, -13.769], [-2.968, 6.64, -13.742], [-0.549, 4.266, -13.488], [1.783, 1.952, -13.468], [-5.398, 9.041, -13.344], [-5.651, 6.444, -12.791], [-3.181, 3.925, -12.742], [-0.969, 1.619, -12.7], [-10.369, 11.281, -12.595], [-8.237, 8.22, -12.199], [-6.534, 12.94, -12.023], [-1.642, 7.871, -12.125], [-8.836, 15.052, -11.852], [0.542, 5.69, -11.782], [-8.121, 10.473, -11.777], [-3.727, 10.006, -11.734], [-3.801, 5.843, -11.515], [0.908, 1.231, -11.399], [-1.251, 3.552, -11.267], [-5.891, 8.214, -11.136], [1.209, 3.551, -10.751], [-8.724, 12.713, -10.838], [-5.906, 10.778, -10.574], [-3.472, 7.983, -10.593], [-1.469, 6.066, -10.312], [-5.863, 5.94, -9.919], [-9.72, 9.937, -9.869], [1.754, 6.014, -9.662], [-10.002, 12.079, -8.682], [-6.041, 7.983, -8.497], [-1.938, 4.193, -8.571], [1.964, 3.958, -8.454], [-2.043, 7.891, -8.488], [-5.937, 11.975, -8.421], [-11.97, 12.029, -7.181], [-8.026, 12.029, -7.146], [-4.084, 8.009, -7.072], [-3.963, 4.056, -7.137], [-7.976, 7.996, -7.048], [-0.024, 4.008, -7.044], [-8.028, 10.042, -5.672], [-8.019, 14.051, -5.714], [-4.016, 6.004, -5.661], [-4.002, 10.005, -5.64], [-0.009, 1.968, -5.688], [0.003, 6.057, -5.688], [-6.021, 6.021, -4.257], [-6.021, 10.034, -4.257], [-2.007, 2.007, -4.257], [-2.007, 6.021, -4.257], [-10.034, 10.034, -4.257], [2.007, 2.007, -4.257], [-6.021, 8.028, -2.838], [-6.021, 12.041, -2.838], [-2.007, 4.014, -2.838], [-2.007, 8.028, -2.838], [-10.034, 12.041, -2.838], [2.007, 4.014, -2.838], [-4.014, 4.014, -1.419], [-4.014, 8.028, -1.419], [0.0, 0.0, -1.419], [0.0, 4.014, -1.419], [-8.028, 8.028, -1.419], [-8.028, 12.041, -1.419], [-4.014, 6.021, 0.0], [-4.014, 10.034, 0.0], [0.0, 2.007, 0.0], [0.0, 6.021, 0.0], [-8.028, 10.034, 0.0], [-8.028, 14.048, 0.0], [-2.007, 2.007, 1.419], [-2.007, 6.021, 1.419], [-10.034, 10.034, 1.419], [2.007, 2.007, 1.419], [-6.021, 6.021, 1.419], [-6.021, 10.034, 1.419], [-2.007, 4.014, 2.838], [-2.007, 8.028, 2.838], [-10.034, 12.041, 2.838], [2.007, 4.014, 2.838], [-6.021, 8.028, 2.838], [-6.021, 12.041, 2.838], [0.0, 0.0, 4.257], [0.0, 4.014, 4.257], [-8.028, 8.028, 4.257], [-8.028, 12.041, 4.257], [-4.014, 4.014, 4.257], [-4.014, 8.028, 4.257], [0.062, 1.99, 5.678], [0.046, 6.01, 5.66], [-8.021, 10.036, 5.706], [-8.003, 14.046, 5.701], [-4.079, 6.033, 5.653], [-4.092, 10.056, 5.708], [-2.021, 6.049, 6.974], [-6.088, 6.103, 7.094], [-6.0, 14.027, 7.124], [-1.938, 2.007, 7.066], [2.049, 2.019, 7.135], [-6.076, 9.966, 7.212], [-2.167, 8.059, 8.345], [-1.986, 4.05, 8.355], [-5.976, 12.035, 8.636], [-9.993, 12.037, 8.61], [1.992, 4.032, 8.638], [-6.136, 7.956, 8.75], [-0.112, 8.132, 9.599], [-0.202, 4.366, 10.097], [1.709, 2.051, 10.252], [-8.064, 11.944, 10.182], [-3.943, 11.766, 10.581], [-5.848, 9.719, 10.546], [-3.151, 7.399, 10.513], [-6.134, 13.729, 10.59], [3.187, 4.045, 10.965], [-2.544, 2.897, 11.304], [-0.81, 6.589, 11.539], [-0.377, 2.249, 11.56], [-8.041, 10.002, 11.728], [-5.453, 7.277, 11.724], [-8.248, 13.952, 11.858], [-10.377, 12.061, 11.736], [-3.314, 5.111, 11.806], [-3.825, 9.662, 12.033], [-1.651, 8.759, 12.127], [-6.026, 11.865, 12.349], [1.229, 4.668, 12.29], [-1.153, 4.504, 12.932], [-6.083, 9.316, 13.046], [1.416, 2.116, 13.075], [-8.398, 11.842, 13.196], [-3.686, 6.988, 13.232], [-8.764, 9.118, 13.958], [-6.384, 6.765, 13.911], [-11.009, 11.534, 13.998], [-1.449, 1.814, 13.887], [-3.792, 4.445, 14.12], [2.673, 3.386, 14.59], [-0.004, 5.968, 14.622], [-2.285, 8.342, 14.54], [-4.776, 10.652, 14.716], [-7.222, 13.175, 14.8], [0.504, 1.534, 15.249], [-1.789, 3.759, 15.169], [-4.411, 6.421, 15.417], [-6.795, 8.684, 15.252], [-9.096, 11.017, 15.38], [0.624, 3.982, 15.953], [-1.844, 6.391, 16.03], [-4.231, 8.822, 16.085], [-6.669, 11.174, 16.151], [-9.094, 13.626, 16.162], [3.215, 4.294, 16.876], [0.866, 6.609, 16.797], [-1.566, 9.022, 17.021], [-4.004, 11.454, 16.906], [-6.362, 13.805, 17.11], [-0.706, 2.727, 17.727], [-2.98, 5.003, 17.674], [-5.6, 7.618, 17.752], [-7.896, 9.928, 17.929], [-10.43, 12.491, 17.788], [1.258, 4.745, 18.283], [-0.98, 7.004, 18.209], [-3.553, 9.55, 18.236], [-5.8, 11.779, 18.41], [-8.351, 14.481, 18.271]]}}, {"contact_face": "(100)", "contact_strains_percent": [1.3, -2.5], "area_angstrom2": 80.6, "formula": "Al45As41Ir43Si38", "electron_barrier_eV": 1.02, "hole_barrier_eV": 0.98, "interface_energy_J_per_m2": 1.54, "rough_electron_barriers_at_the_semiconductors_upper_and_lower_faces_from_the_field_in_its_middle_eV": [0.86, 1.17], "depth_of_the_deepest_atom_whose_bonding_differs_from_the_bulks_angstrom": 4.3, "k_mesh": [4, 4, 1], "largest_force_eV_per_angstrom": 0.111, "relaxation_settled": true, "thickest_mixed_layer_angstrom": 0.9, "contact_atoms": 81, "contact_atoms_over_3.6_angstrom_from_the_semiconductors": 51, "structure_from_the_learned_potential": {"lattice_angstrom": [[4.014, 8.028, 0.0], [-8.028, 4.014, 0.0], [1.135, 1.383, 38.295]], "species": ["Si", "Si", "Si", "Si", "Si", "Si", "Si", "Si", "Ir", "Ir", "Ir", "Ir", "Ir", "Ir", "Ir", "Ir", "Si", "Si", "Al", "As", "Al", "Al", "Al", "Al", "Ir", "As", "As", "As", "As", "As", "Al", "Al", "Al", "Al", "Al", "As", "As", "As", "As", "As", "Al", "Al", "Al", "Al", "Al", "As", "As", "As", "As", "As", "Al", "Al", "Al", "Al", "Al", "As", "As", "As", "As", "As", "Al", "Al", "Al", "Al", "Al", "As", "As", "As", "As", "As", "Al", "Al", "Al", "Al", "Al", "As", "As", "As", "As", "As", "Al", "Al", "Al", "Al", "Al", "As", "As", "As", "As", "As", "Al", "Al", "Al", "Al", "Al", "As", "As", "As", "As", "As", "Al", "Ir", "Ir", "Al", "Al", "Al", "Al", "Si", "Si", "Si", "Si", "Ir", "Ir", "Ir", "Ir", "Ir", "Ir", "Ir", "Ir", "Si", "Si", "Si", "Si", "Si", "Si", "Si", "Si", "Ir", "Ir", "Ir", "Ir", "Ir", "Ir", "Ir", "Ir", "Si", "Si", "Si", "Si", "Si", "Si", "Si", "Si", "Ir", "Ir", "Ir", "Ir", "Ir", "Ir", "Ir", "Ir", "Si", "Si", "Si", "Si", "Si", "Si", "Si", "Si", "Ir", "Ir", "Ir", "Ir", "Ir", "Ir", "Ir", "Ir"], "cartesian_positions_angstrom": [[-1.821, 9.438, -16.75], [0.048, 3.31, -16.671], [-4.968, 8.556, -16.694], [-2.841, 2.281, -16.588], [3.647, 7.995, -15.836], [-5.044, 4.875, -15.847], [0.329, 6.671, -15.747], [-2.321, 5.75, -15.559], [-4.325, 7.031, -15.032], [-3.431, 9.911, -14.987], [1.151, 4.586, -14.95], [-7.036, 5.816, -14.916], [-4.564, 2.699, -14.925], [-1.556, 7.914, -14.875], [1.478, 8.524, -14.856], [-1.697, 3.555, -14.792], [2.426, 6.43, -14.093], [-6.451, 3.777, -13.985], [-0.962, 1.542, -13.334], [-5.93, 7.22, -13.187], [-3.417, 3.85, -12.983], [0.0, 8.165, -12.871], [-0.312, 4.299, -12.841], [-3.276, 7.766, -12.872], [-2.044, 9.914, -12.63], [-4.472, 9.937, -11.931], [-3.774, 5.806, -11.403], [-0.022, 6.183, -11.342], [-3.796, 2.053, -11.331], [-0.151, 2.188, -11.182], [-5.944, 5.98, -10.116], [-1.977, 10.061, -10.127], [2.007, 6.018, -9.991], [-1.936, 6.005, -9.851], [-1.999, 2.027, -9.658], [-5.979, 7.987, -8.616], [-6.046, 3.999, -8.618], [-2.033, 8.098, -8.58], [2.004, 7.955, -8.457], [-2.004, 4.064, -8.361], [-4.014, 8.041, -7.132], [-7.997, 3.997, -7.104], [-0.046, 8.029, -7.1], [0.072, 4.0, -7.089], [-4.08, 4.026, -7.086], [-0.009, 10.036, -5.681], [-4.03, 6.041, -5.686], [-4.01, 10.026, -5.68], [0.017, 1.99, -5.68], [0.004, 6.018, -5.681], [2.007, 6.021, -4.257], [-2.007, 2.007, -4.257], [-2.007, 6.021, -4.257], [-2.007, 10.034, -4.257], [-6.021, 6.021, -4.257], [2.007, 8.028, -2.838], [-2.007, 4.014, -2.838], [-2.007, 8.028, -2.838], [-6.021, 4.014, -2.838], [2.007, 4.014, -2.838], [-4.014, 8.028, -1.419], [4.014, 8.028, -1.419], [0.0, 4.014, -1.419], [0.0, 8.028, -1.419], [-4.014, 4.014, -1.419], [-4.014, 10.034, 0.0], [0.0, 2.007, 0.0], [0.0, 6.021, 0.0], [-4.014, 2.007, 0.0], [-4.014, 6.021, 0.0], [-2.007, 6.021, 1.419], [-2.007, 10.034, 1.419], [-6.021, 6.021, 1.419], [2.007, 6.021, 1.419], [-2.007, 2.007, 1.419], [-2.007, 8.028, 2.838], [-6.021, 4.014, 2.838], [2.007, 4.014, 2.838], [2.007, 8.028, 2.838], [-2.007, 4.014, 2.838], [0.0, 4.014, 4.257], [0.0, 8.028, 4.257], [-4.014, 4.014, 4.257], [-4.014, 8.028, 4.257], [0.0, 0.0, 4.257], [-0.033, 6.022, 5.669], [-4.034, 1.962, 5.728], [-3.998, 6.043, 5.656], [-3.934, 10.039, 5.717], [0.001, 2.008, 5.686], [2.003, 6.304, 6.986], [-5.986, 6.084, 7.045], [-2.037, 5.989, 7.125], [-1.993, 1.933, 7.124], [-1.949, 10.034, 7.299], [-2.504, 3.934, 8.322], [2.115, 4.293, 8.323], [-6.821, 4.041, 8.572], [2.141, 8.065, 8.737], [-1.262, 7.676, 8.779], [-3.737, 7.901, 9.506], [-5.828, 6.066, 9.564], [-2.104, 9.858, 9.822], [-4.522, 3.76, 10.034], [-4.356, 10.607, 10.329], [-1.644, 3.771, 10.49], [1.209, 4.776, 10.504], [-1.284, 7.187, 11.152], [-7.162, 5.24, 11.316], [-4.283, 6.099, 11.324], [1.632, 8.471, 11.322], [-3.298, 8.151, 12.045], [-0.498, 9.179, 12.097], [-2.572, 11.146, 12.206], [-0.559, 5.161, 12.205], [-1.05, 2.19, 12.235], [-3.428, 4.102, 12.275], [2.284, 6.19, 12.264], [-6.163, 7.196, 12.302], [0.365, 7.146, 13.227], [3.487, 8.032, 13.254], [-2.528, 6.065, 13.286], [-5.474, 4.955, 13.332], [-2.965, 2.466, 13.985], [-5.065, 8.59, 13.988], [0.032, 3.541, 14.017], [-2.077, 9.559, 14.02], [-3.118, 7.658, 14.982], [-6.02, 6.621, 15.071], [-0.098, 8.669, 14.987], [-0.988, 1.609, 15.05], [-6.771, 3.643, 15.042], [2.205, 6.672, 15.057], [-3.657, 4.674, 15.077], [-0.713, 5.684, 15.047], [-3.827, 9.801, 16.061], [1.251, 4.735, 16.076], [-4.762, 2.784, 16.031], [-1.717, 3.723, 16.052], [-1.272, 7.265, 16.793], [-4.25, 6.251, 16.813], [1.737, 8.275, 16.808], [-7.257, 5.253, 16.824], [-3.236, 8.177, 17.772], [-6.217, 7.162, 17.83], [-0.251, 9.17, 17.786], [-1.216, 2.13, 17.82], [-2.545, 11.164, 17.818], [2.406, 6.12, 17.841], [-3.5, 4.137, 17.837], [-0.556, 5.118, 17.847], [3.492, 8.008, 18.88], [0.431, 7.061, 18.86], [-5.488, 5.039, 18.854], [-2.507, 6.087, 18.856], [-2.038, 9.604, 19.599], [-5.05, 8.575, 19.611], [-2.991, 2.509, 19.578], [-0.025, 3.495, 19.594], [-3.066, 7.706, 20.558], [-6.077, 6.654, 20.605], [-0.08, 8.677, 20.614], [-1.055, 1.603, 20.625], [-6.695, 3.738, 20.596], [2.116, 6.675, 20.607], [-3.614, 4.717, 20.596], [-0.778, 5.665, 20.668]]}, "structure_relaxed_in_r2scan": {"lattice_angstrom": [[4.014, 8.028, 0.0], [-8.028, 4.014, 0.0], [1.089, 1.476, 38.27]], "species": ["Si", "Si", "Si", "Si", "Si", "Si", "Si", "Si", "Ir", "Ir", "Ir", "Ir", "Ir", "Ir", "Ir", "Ir", "Si", "Si", "Al", "As", "Al", "Al", "Al", "Al", "Ir", "As", "As", "As", "As", "As", "Al", "Al", "Al", "Al", "Al", "As", "As", "As", "As", "As", "Al", "Al", "Al", "Al", "Al", "As", "As", "As", "As", "As", "Al", "Al", "Al", "Al", "Al", "As", "As", "As", "As", "As", "Al", "Al", "Al", "Al", "Al", "As", "As", "As", "As", "As", "Al", "Al", "Al", "Al", "Al", "As", "As", "As", "As", "As", "Al", "Al", "Al", "Al", "Al", "As", "As", "As", "As", "As", "Al", "Al", "Al", "Al", "Al", "As", "As", "As", "As", "As", "Al", "Ir", "Ir", "Al", "Al", "Al", "Al", "Si", "Si", "Si", "Si", "Ir", "Ir", "Ir", "Ir", "Ir", "Ir", "Ir", "Ir", "Si", "Si", "Si", "Si", "Si", "Si", "Si", "Si", "Ir", "Ir", "Ir", "Ir", "Ir", "Ir", "Ir", "Ir", "Si", "Si", "Si", "Si", "Si", "Si", "Si", "Si", "Ir", "Ir", "Ir", "Ir", "Ir", "Ir", "Ir", "Ir", "Si", "Si", "Si", "Si", "Si", "Si", "Si", "Si", "Ir", "Ir", "Ir", "Ir", "Ir", "Ir", "Ir", "Ir"], "cartesian_positions_angstrom": [[-1.77, 9.376, -16.682], [0.097, 3.252, -16.659], [-4.908, 8.519, -16.66], [-2.816, 2.223, -16.58], [3.697, 7.954, -15.83], [-5.096, 4.853, -15.904], [0.385, 6.65, -15.765], [-2.341, 5.751, -15.694], [-4.324, 6.976, -15.0], [-3.397, 9.918, -14.954], [1.143, 4.583, -14.916], [-7.019, 5.8, -14.862], [-4.536, 2.722, -14.923], [-1.508, 7.825, -14.846], [1.538, 8.474, -14.854], [-1.683, 3.567, -14.826], [2.464, 6.38, -14.064], [-6.42, 3.768, -13.937], [-0.986, 1.54, -13.292], [-5.912, 7.259, -13.128], [-3.376, 3.793, -12.948], [0.051, 8.204, -12.855], [-0.325, 4.314, -12.824], [-3.246, 7.756, -12.874], [-2.034, 9.908, -12.611], [-4.445, 9.901, -11.88], [-3.785, 5.776, -11.42], [-0.018, 6.212, -11.335], [-3.801, 2.047, -11.27], [-0.14, 2.24, -11.162], [-5.936, 5.978, -10.109], [-1.994, 10.081, -10.095], [1.998, 6.007, -9.965], [-1.945, 6.014, -9.858], [-1.987, 2.025, -9.643], [-5.986, 7.978, -8.598], [-6.048, 4.013, -8.6], [-2.039, 8.1, -8.571], [2.015, 7.952, -8.444], [-2.004, 4.073, -8.356], [-4.018, 8.042, -7.126], [-7.998, 3.998, -7.089], [-0.041, 8.033, -7.105], [0.065, 4.002, -7.081], [-4.074, 4.031, -7.083], [-0.008, 10.038, -5.678], [-4.028, 6.044, -5.677], [-4.009, 10.025, -5.67], [0.014, 1.993, -5.67], [0.004, 6.024, -5.677], [2.007, 6.021, -4.257], [-2.007, 2.007, -4.257], [-2.007, 6.021, -4.257], [-2.007, 10.034, -4.257], [-6.021, 6.021, -4.257], [2.007, 8.028, -2.838], [-2.007, 4.014, -2.838], [-2.007, 8.028, -2.838], [-6.021, 4.014, -2.838], [2.007, 4.014, -2.838], [-4.014, 8.028, -1.419], [4.014, 8.028, -1.419], [0.0, 4.014, -1.419], [0.0, 8.028, -1.419], [-4.014, 4.014, -1.419], [-4.014, 10.034, 0.0], [0.0, 2.007, 0.0], [0.0, 6.021, 0.0], [-4.014, 2.007, 0.0], [-4.014, 6.021, 0.0], [-2.007, 6.021, 1.419], [-2.007, 10.034, 1.419], [-6.021, 6.021, 1.419], [2.007, 6.021, 1.419], [-2.007, 2.007, 1.419], [-2.007, 8.028, 2.838], [-6.021, 4.014, 2.838], [2.007, 4.014, 2.838], [2.007, 8.028, 2.838], [-2.007, 4.014, 2.838], [0.0, 4.014, 4.257], [0.0, 8.028, 4.257], [-4.014, 4.014, 4.257], [-4.014, 8.028, 4.257], [0.0, 0.0, 4.257], [-0.036, 6.02, 5.653], [-4.019, 1.971, 5.713], [-4.001, 6.038, 5.64], [-3.948, 10.044, 5.724], [0.016, 2.005, 5.687], [1.979, 6.285, 7.004], [-5.969, 6.056, 7.05], [-2.044, 5.956, 7.087], [-1.978, 1.921, 7.125], [-1.94, 10.029, 7.27], [-2.501, 3.928, 8.318], [2.112, 4.261, 8.295], [-6.688, 4.04, 8.519], [2.033, 8.063, 8.722], [-1.406, 7.712, 8.679], [-3.768, 7.932, 9.516], [-5.817, 6.057, 9.597], [-2.131, 9.924, 9.872], [-4.486, 3.792, 10.05], [-4.406, 10.684, 10.187], [-1.623, 3.804, 10.484], [1.244, 4.755, 10.475], [-1.251, 7.226, 11.06], [-7.206, 5.314, 11.351], [-4.252, 6.126, 11.331], [1.602, 8.456, 11.215], [-3.235, 8.158, 12.043], [-0.505, 9.192, 12.089], [-2.66, 11.179, 12.179], [-0.493, 5.231, 12.168], [-1.158, 2.164, 12.216], [-3.396, 4.162, 12.272], [2.307, 6.246, 12.194], [-6.109, 7.226, 12.304], [0.396, 7.21, 13.217], [3.44, 8.083, 13.246], [-2.478, 6.114, 13.258], [-5.47, 4.95, 13.315], [-2.984, 2.514, 14.013], [-5.061, 8.661, 13.964], [0.056, 3.565, 13.986], [-2.102, 9.629, 13.993], [-3.132, 7.706, 14.977], [-5.965, 6.658, 15.069], [-0.152, 8.715, 14.987], [-0.968, 1.67, 15.036], [-6.83, 3.69, 15.016], [2.154, 6.724, 15.026], [-3.596, 4.736, 15.046], [-0.682, 5.731, 15.009], [-3.847, 9.849, 16.053], [1.263, 4.757, 16.067], [-4.787, 2.862, 15.993], [-1.689, 3.76, 16.032], [-1.278, 7.308, 16.77], [-4.233, 6.288, 16.793], [1.717, 8.342, 16.799], [-7.253, 5.313, 16.818], [-3.242, 8.236, 17.779], [-6.182, 7.223, 17.84], [-0.292, 9.235, 17.786], [-1.208, 2.186, 17.813], [-2.557, 11.22, 17.793], [2.387, 6.168, 17.818], [-3.48, 4.185, 17.795], [-0.542, 5.16, 17.81], [3.485, 8.053, 18.869], [0.429, 7.116, 18.827], [-5.483, 5.085, 18.824], [-2.504, 6.129, 18.828], [-2.043, 9.686, 19.584], [-5.022, 8.635, 19.626], [-3.026, 2.554, 19.545], [-0.02, 3.5, 19.599], [-2.992, 7.748, 20.556], [-6.03, 6.695, 20.609], [-0.101, 8.699, 20.61], [-1.134, 1.609, 20.612], [-6.658, 3.798, 20.577], [2.11, 6.697, 20.598], [-3.626, 4.745, 20.552], [-0.789, 5.664, 20.621]]}}], "notes_on_the_results": {"notes": ["the search could add or remove atoms at the chemical potentials given, as if from a reservoir, and the interface energy includes what that gained; had the two crystals been their only source, with pure elements left over, the same cells would give 1.91 J/m², or less if those elements reacted in turn", "the learned potential has this contact's own cell up to 5% from r²SCAN's, so its choice of cells, and the strain energy that the interface energy rests on, are less sure"]}, "run_times": ["structure search with the learned potential PET-MAD, 4 runs (152 to 167 atoms): 711 to 1,088 s each on 16 vCPUs (AMD EPYC).", "r²SCAN relaxation in our DFT code, 3 runs (152 to 167 atoms): 195 to 933 s each on 16 vCPUs (AMD EPYC, Intel Xeon).", "r²SCAN single point in our DFT code (152 atoms): 917 s on 16 vCPUs (AMD EPYC).", "r²SCAN single point in our DFT code, 2 runs (167 atoms): 191 to 418 s each on 16 vCPUs (AMD EPYC)."]}